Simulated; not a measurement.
{"title": "Infrared bands before and after a step. H* + H* → H₂(g), with one atom from each of two neighbouring top atoms that aren't dimerised (SiH–H and SiH–H) on H-covered Si(001)-2×1", "sort": "recombinative desorption", "process": "epitaxy on Si from the vapour, or its doping, pretreatment or contamination", "equation": "H* + H* → H₂(g)", "surface": "H-covered Si(001)-2×1: rows of dimers, of which one in eight is opened into two units like those of the dihydride. Each dangling bond bears H. The site is two neighbouring top atoms that aren't dimerised (Si and Si), which each bear H. Each also has an outer H. In this step one atom leaves each of the two, so that they can dimerise. Both can instead leave one of them, which for H₂ on Si has a far lower barrier, so this needn't be the face's own. In the equation, * marks a group on the surface.", "series": [{"series": "recombinative desorption, as the site changes (reaction: H* + H* → H₂(g); crystal: Si; face: (001)-2×1; cover of the other sites: H)", "what_changes": "the site", "here": "with one atom from each of two neighbouring top atoms that aren't dimerised (SiH–H and SiH–H)"}, {"series": "recombinative desorption, as the reaction changes (crystal: Si; face: (001)-2×1; cover of the other sites: H; site: two neighbouring top atoms that aren't dimerised)", "what_changes": "the reaction", "here": "H* + H* → H₂(g), with one atom from each of two neighbouring top atoms that aren't dimerised (SiH–H and SiH–H)"}, {"series": "recombinative desorption, as the crystal changes (reaction: H* + H* → H₂(g); face: (001)-2×1; cover of the other sites: H; site: two neighbouring top atoms that aren't dimerised)", "what_changes": "the crystal", "here": "Si, with one atom from each of two neighbouring top atoms that aren't dimerised (SiH–H and SiH–H)"}, {"series": "recombinative desorption, as the site's atoms change (reaction: H* + H* → H₂(g); crystal: Si; face: (001)-2×1; cover of the other sites: H; site: two neighbouring top atoms that aren't dimerised)", "what_changes": "the site's atoms", "here": "with one atom from each of two neighbouring top atoms that aren't dimerised (SiH–H and SiH–H)"}, {"series": "recombinative desorption, as the strain changes (reaction: H* + H* → H₂(g); crystal: Si; face: (001)-2×1; cover of the other sites: H; with one atom from each of two neighbouring top atoms that aren't dimerised (SiH–H and SiH–H))", "what_changes": "the strain", "here": "none"}, {"series": "recombinative desorption, as the top layers change (reaction: H* + H* → H₂(g); crystal: Si; face: (001)-2×1; cover of the other sites: H; site: two neighbouring top atoms that aren't dimerised)", "what_changes": "the top layers", "here": "the crystal's own, with one atom from each of two neighbouring top atoms that aren't dimerised (SiH–H and SiH–H)"}], "method": {"structures": "The slab has 7 atomic layers, and was built at the bulk's r²SCAN+rVV10 lattice constants. Its lowest two layers are held, as is the underside's ending of H. The top's reconstruction and cover were chosen, and weren't tested against others. A learned potential (or in a few steps a rule) proposed the step's product, and r²SCAN+rVV10 in our DFT code relaxed it and the surface before the step. Lower forms may exist. The periodic cell is 15.37 by 15.37 Å at 90°, with about 10 Å of vacuum along z. For this record each method relaxed all but the 64 held atoms again, in that same cell, by our quasi-Newton optimiser on VASP's forces, to 0.015 eV/Å unless a doubt says otherwise.", "dft": "Plane-wave PAW DFT in VASP 6.6.1, with a cutoff of 520 eV, the single k-point (0.25, 0.25), Gaussian smearing of 0.02 eV, a dipole correction, and no spin unless a note says so. A value is r²SCAN+rVV10's unless it names another method.", "vibrations": "Each method's force constants are from central differences of its forces, at ±0.03 Å, or ±0.015 Å for an H on C, N, O, F or another H. Only the atoms whose positions are listed move: the added and the reacting groups, some other groups whose bond to H the step stretches, shortens or turns, and some of the atoms that hold them. The others are held in place, and atoms that a translation of the slab relates share their constants.", "bands": "A band gathers nearby modes with one assignment, and gives their summed intensity and their mean wavenumber, weighted by the intensities of r²SCAN+rVV10's modes. Another method's modes, and those with every moving H replaced by D, are matched by overlap, and left out where that is poor. Modes under 300 cm⁻¹ aren't given, nor the slab's own, nor most that are dark because like groups move out of phase. A band's coupling is the kinetic energy that the held neighbours would have as free masses, as a share of its own. It's stated from 4%, where the band is less sure, and the band is left out from 8%, or from 30% for a ligand's own motion. Some that are given still lie among the slab's own phonons, and would mix with them.", "assignments": "Our code makes the assignments, by each bond's share of the potential energy and the bends' kinetic energies. Shares are rough for bends, and for bonds in a ring or a bridge, so a name with a share under half is unsure too. “On” lists a group's bonded neighbours, and a dash says nothing of a bond's order. A force constant is the Cartesian one between the bond's two atoms, along the bond, and not a valence one.", "intensities": "An intensity is the usual double-harmonic one, per mole of cells, for only the named directions of the field. The normal one is from the slope of the whole cell's dipole, so it includes the slab's screening, and is that for a field in the vacuum. That slope is found from the forces in fields of ±0.1 V/Å. The in-plane one sums both directions, from PBEsol's Born charges by perturbation theory, with no dipole correction. These are rough on so few k-points, and what their sum misses zero by is taken off the slab's own heavy atoms. ", "anharmonicity": "“With anharmonicity” is an estimate for stretches of H, which takes each bond as a Morse oscillator whose exponent is from DFT's forces at ±0.06 Å, with one exponent for all of a carbon's H. It's rough for hydrogen-bonded groups."}, "known_errors": ["Against 31 measured bands of groups on semiconductors, r²SCAN+rVV10's wavenumbers (with anharmonicity for stretches of H, and otherwise harmonic) are a median 0.6% off, or 12 cm⁻¹, with 12 too high. 30 are within 6%, and the worst is 7% off. Of 23 differences of 20 cm⁻¹ or more between like bands, 23 have the right sign, and their median error is 30%. That passed our marks, which were a median of 2.5%, nine in ten within 6%, four signs in five, and differences to 50%.", "Intensities weren't checked on surfaces. In 21 measured bands of 8 small gases, r²SCAN+rVV10's are a median 18% off, and lie between 0.7 and 1.6 times the measured ones, which are themselves unsure by 10 to 20%.", "The former's intensities of over 10 km/mol changed by a median of under 1% (at most 87%).", "The former's intensities of over 10 km/mol changed by a median 3% (at most 25%).", "Wavenumbers are unscaled, and are for this one structure at rest, with its periodic images moving in phase. Overtones, Fermi resonances, line widths, temperature, other conformers and sites, and coupling to groups that are held are all left out."], "before_the_step": {"moving_atoms": "Si₂H₄", "modes_given": "11 of 18", "bands": [{"assignment": "Si–H stretch of SiH₂ on two Si", "at": "Si11 Si12", "modes": 4, "harmonic_per_cm": {"r²SCAN+rVV10": 2171, "rev-vdW-DF2": 2102, "PBEsol": 2096}, "range_per_cm": [2160, 2207], "by_field_per_cm": {"normal": 2191, "in_plane": 2169}, "with_anharmonicity_per_cm": 2093, "harmonic_with_D_per_cm": 1560, "bond_Å": {"r²SCAN+rVV10": 1.49, "rev-vdW-DF2": 1.501, "PBEsol": 1.505}, "force_constant_eV_per_Å2": 16.1}, {"assignment": "scissor of SiH₂ on two Si", "at": "Si11 Si12", "modes": 2, "harmonic_per_cm": {"r²SCAN+rVV10": 912, "rev-vdW-DF2": 881, "PBEsol": 852}, "range_per_cm": [902, 921], "by_field_per_cm": {"normal": 921, "in_plane": 902}, "harmonic_with_D_per_cm": 658}, {"assignment": "wag of SiH₂ on two Si", "at": "Si11 Si12", "modes": 2, "harmonic_per_cm": {"r²SCAN+rVV10": 662, "rev-vdW-DF2": 635, "PBEsol": 622}, "range_per_cm": [649, 662], "harmonic_with_D_per_cm": 502, "normal_intensity_km_per_mol": {"r²SCAN+rVV10": 0.0, "rev-vdW-DF2": 0.0, "PBEsol": 0.0}}, {"assignment": "twist of SiH₂ on two Si", "at": "Si11 Si12", "modes": 2, "harmonic_per_cm": {"r²SCAN+rVV10": 606, "rev-vdW-DF2": 581, "PBEsol": 577}, "range_per_cm": [602, 606], "harmonic_with_D_per_cm": 429, "normal_intensity_km_per_mol": {"r²SCAN+rVV10": 0.0, "rev-vdW-DF2": 0.0, "PBEsol": 0.0}}, {"assignment": "rock of SiH₂ on two Si", "at": "Si11 Si12", "coupling_percent": 8, "modes": 1, "harmonic_per_cm": {"r²SCAN+rVV10": 381, "rev-vdW-DF2": 368, "PBEsol": 356}, "harmonic_with_D_per_cm": 302, "normal_intensity_km_per_mol": {"r²SCAN+rVV10": 0.0, "rev-vdW-DF2": 0.0, "PBEsol": 0.0}}], "agreement": "rev-vdW-DF2's wavenumbers lie a mean 3.6% below r²SCAN+rVV10's, and it agrees on the order of 1 of 1 pair of bands 20 to 200 cm⁻¹ apart. PBEsol's wavenumbers lie a mean 5.5% below r²SCAN+rVV10's, and it agrees on the order of 1 of 1 pair of bands 20 to 200 cm⁻¹ apart.", "positions_Å": "Si11 7.55 7.69 13.85; Si12 11.66 7.69 13.85; H145 6.17 7.69 14.42; H146 13.04 7.69 14.42; H161 8.50 7.69 15.00; H162 10.72 7.69 15.00"}, "after_the_step": {"moving_atoms": "Si₂H₂", "modes_given": "6 of 12", "bands": [{"assignment": "Si–H stretch of SiH on three Si", "at": "Si11 Si12", "modes": 2, "harmonic_per_cm": {"r²SCAN+rVV10": 2153, "rev-vdW-DF2": 2081, "PBEsol": 2096}, "range_per_cm": [2150, 2156], "by_field_per_cm": {"normal": 2156, "in_plane": 2150}, "with_anharmonicity_per_cm": 2073, "harmonic_with_D_per_cm": 1549, "bond_Å": {"r²SCAN+rVV10": 1.493, "rev-vdW-DF2": 1.505, "PBEsol": 1.506}, "force_constant_eV_per_Å2": 16.1}, {"assignment": "bend of SiH on three Si", "at": "Si11 Si12", "modes": 4, "harmonic_per_cm": {"r²SCAN+rVV10": 628, "rev-vdW-DF2": 599, "PBEsol": 591}, "range_per_cm": [599, 633], "harmonic_with_D_per_cm": 462, "normal_intensity_km_per_mol": {"r²SCAN+rVV10": 0.4, "rev-vdW-DF2": 0.4, "PBEsol": 0.3}}], "agreement": "rev-vdW-DF2's wavenumbers lie a mean 4.0% below r²SCAN+rVV10's. PBEsol's wavenumbers lie a mean 4.3% below r²SCAN+rVV10's.", "positions_Å": "Si11 8.41 7.69 13.74; Si12 10.81 7.69 13.74; H145 7.87 7.69 15.13; H146 11.35 7.69 15.13"}, "difference_spectrum": {"about": "r²SCAN+rVV10's harmonic spectrum of the moving groups alone, after the step less before, for a field along the normal, with Gaussian lines 20 cm⁻¹ wide at half height. These are its largest peaks above 990 cm⁻¹ that come from the bands given, each as the km/mol of one line of the same height. A band that only shifts makes a loss beside a gain, though one of the two can be too low or too weak to be listed. Gases aren't included. Nor are any groups that were held, whose intensities can change by as much or more, as an adsorbate screens or turns them.", "peaks": [{"per_cm": 2207, "mostly": "Si–H stretch of SiH₂ on two Si"}, {"per_cm": 2155, "mostly": "Si–H stretch of SiH on three Si"}], "held_groups": "By PBEsol's forces in fields of ±0.1 V/Å, and with each bond as a local mode, the held bonds' stretches' summed normal intensity goes from 182 to 188 km/mol for 14 Si–H."}, "run_times": ["r²SCAN+rVV10 relaxation in VASP, after a rough warm-up in PBEsol, 2 runs (160 to 162 atoms): 364 to 439 s each on 32 vCPUs (AMD EPYC).", "r²SCAN+rVV10 force constants and dipole derivatives by finite differences in VASP, after a rough warm-up in PBEsol, 3 runs (160 to 162 atoms): 5,173 to 11,740 s each on 32 vCPUs (AMD EPYC, Intel Xeon).", "r²SCAN+rVV10 forces in two fields along the normal in VASP, after a rough warm-up in PBEsol, 2 runs (160 to 162 atoms): 964 to 1,065 s each on 32 vCPUs (AMD EPYC, Intel Xeon).", "rev-vdW-DF2 relaxation in VASP, after a rough warm-up in PBEsol, 2 runs (160 to 162 atoms): 868 to 1,056 s each on 16 vCPUs (AMD EPYC).", "rev-vdW-DF2 force constants and dipole derivatives by finite differences in VASP, after a rough warm-up in PBEsol, 2 runs (160 to 162 atoms): 5,384 to 10,792 s each on 16 vCPUs (AMD EPYC).", "rev-vdW-DF2 forces in two fields along the normal in VASP, after a rough warm-up in PBEsol, 2 runs (160 to 162 atoms): 802 to 1,015 s each on 16 vCPUs (AMD EPYC, Intel Xeon).", "PBEsol relaxation in VASP, after a rough warm-up in PBEsol, 2 runs (160 to 162 atoms): 510 to 676 s each on 16 vCPUs (AMD EPYC).", "PBEsol force constants and dipole derivatives by finite differences in VASP, after a rough warm-up in PBEsol, 2 runs (160 to 162 atoms): 3,576 to 5,800 s each on 16 vCPUs (AMD EPYC).", "PBEsol Born charges by perturbation theory in VASP, after a rough warm-up in PBEsol, 2 runs (160 to 162 atoms): 2,029 to 3,388 s each on 16 vCPUs (AMD EPYC, Intel Xeon).", "PBEsol forces in two fields along the normal in VASP, after a rough warm-up in PBEsol, 2 runs (160 to 162 atoms): 614 to 678 s each on 16 vCPUs (AMD EPYC)."]}